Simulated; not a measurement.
{"formula": "AlSiP", "space_group": "P3m1", "property": "point defect", "of": {"defect": "S on P's site", "site": ["P", "1b", "1/3", "2/3", 0.0863]}, "method": {"name": "r²SCAN supercell at one k-point, searched from several starting structures in PBEsol, corrected for its size, and set against HSE06's band edges", "program": "VASP 6.6.1, with our DFT code for the band edges and the permittivity, and pydefect 0.10.1 for the correction", "known_error": "Twenty donors' levels were 0.15 eV from measured ones on average, but the seven deeper than 0.1 eV were 0.4 off and the worst 1.4; formation energies were 0.5 eV off for Schottky and Frenkel pairs, nearly all in halides, and a like calculation of neutral oxygen vacancies was 0.8 eV off."}, "notes": ["Charges from +1 to −1 were calculated, in a supercell of 54 atoms whose images lie 11.6 Å apart. There, at one mean-value k-point, away from Γ, VASP relaxed eleven defect structures with PBEsol, and then, with r²SCAN, the best at each charge that the defect held. A relaxation stops, often at its first step in the second functional, once it is predicted to gain under 4 meV more in the first or 8 meV in the second, and that gain is counted. One that runs out of steps may have up to 50 meV left. The size correction (after Kumagai and Oba) uses a static permittivity of 10.3 to 10.5 by axis. Of two sites it is on the one that is lowest at a charge of +1, by 0.37 eV in PBEsol. Its other charges were started only there, and on another site its levels may differ.", "Only the nearest neighbours are listed, so longer bonds may be left out.", "The remaining notes are on the crystal's structure and ground state.", "The gap in r²SCAN is typically 20 to 30% too narrow, by our tests."], "caution": "Some of these results are doubtful; see the notes after them.", "structure": {"cell": {"a": 3.865, "c": 9.527}, "sites": [["Al", "1a", 0, 0, 0], ["Al", "1b", "1/3", "2/3", 0.3331], ["Si", "1a", 0, 0, 0.7401], ["Si", "1c", "2/3", "1/3", 0.6586], ["P", "1b", "1/3", "2/3", 0.0863], ["P", "1c", "2/3", "1/3", 0.4181]], "relaxed_in": "r²SCAN", "starting_structure": "a calculated one from the Alexandria database"}, "values": {"host_band_gap_eV": 1.65, "stable_charges": [1, 0], "transition_levels": [{"charges": "+1/0", "above_valence_band_eV": 1.61, "below_conduction_band_eV": 0.04, "kind": "shallow donor"}], "formation_energy_with_fermi_level_at_valence_band_top_eV": {"+1": -0.73, "0": 0.88}, "formation_energy_with_fermi_level_in_mid_gap_eV": 0.1, "growth_for_these_energies": {"favours_the_defect": "most", "chemical_potentials_from_elements_at_0_K_eV": {"S": -2.07, "P": -1.49}, "in_equilibrium_with": ["the phases into which the crystal would decompose, in its place", "elemental Al", "solid AlP from the Materials Project", "solid Al₂S₃ from the Materials Project"]}}, "ground_state": {"method": "r²SCAN", "program": "our DFT code", "energy_above_hull_meV_per_atom": 58, "magnetic_order": "none"}, "notes_on_the_results": {"notes": ["Aligned by the mean electrostatic potential, HSE06's valence-band top lies 0.30 eV below r²SCAN's, and its conduction-band bottom 0.05 eV above r²SCAN's, whose gap is 1.30 eV with the supercell's settings. Unless it is said below, a deep level stays put while those edges move, so its depth changes by that edge's shift.", "The level (+1/0) is shallow: no deeper state of its electron was found by a search that began in PBEsol, and a hydrogen-like model with a calculated band mass of 0.36 free-electron masses binds it by roughly 0.045 eV.", "At a charge of +1, it has 4 Al at 2.39 to 2.45 Å, where P had 4 Al at 2.35 to 2.38 Å.", "These energies put the crystal 58 meV per atom above its competing phases of other formulas, so it is taken as level with them, which narrows the chemical potentials' range or fixes them.", "At a charge of −1 the extra electrons spread widely from each of the search's usual starting structures that settled in PBEsol, whose conduction band lies too low. So four distorted starting structures were relaxed again at a k-point where that band lies 0.31 eV higher. None gave a settled structure with those electrons localised in the gap. A DX centre isn't ruled out.", "With the Fermi level less than 0.73 eV above the valence-band top its energy is below zero, so it would form until it had pushed the Fermi level back. No growth is in equilibrium with so unstable a crystal. Its own atoms' chemical potentials are on average 0.06 eV higher than those that are used, and one element's may be many times that, which would shift the formation energies, but not the levels."]}, "run_times": {"this_property": ["Our DFT code, r²SCAN single point (6 atoms, 72 k-points): 5 s on 4 vCPUs (AMD EPYC).", "Our DFT code, HSE06 single point with band energies (6 atoms, 144 k-points, bands at 1 k-point): 23 s on 16 vCPUs (AMD EPYC).", "Our DFT code, r²SCAN single point with band energies (6 atoms, 144 k-points, bands at 4 k-points): 4 s on 4 vCPUs (AMD EPYC).", "Our DFT code, r²SCAN DFPT Γ-point phonons, permittivity and Born charges with their ground state (6 atoms, 144 k-points, 576-point k-mesh for the density and further k-points of its own for the field's response): 17 s on 16 vCPUs (AMD EPYC).", "pydefect, finite-size charge corrections, 10 runs: 2 to 3 s each on 4 vCPUs (AMD EPYC), summing to 24 s.", "Its runs, timed or not, include those on the perfect crystal, and any on an element, but not those behind its hull of competing phases."]}}